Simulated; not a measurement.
{"formula": "BaMg2Pt2", "space_group": "I4/mmm", "property": "surface energy and work function", "of": {"face": "(1 0 3)", "termination": "Mg, with Pt at 0.28 Å beneath it as cut"}, "method": {"name": "r²SCAN on a slab", "program": "dft", "known_error": "In our r²SCAN tests, work functions were 0.2 eV too low on average and up to 0.7 (37 faces of 16 crystals), and five elements' mean surface energies within 21% of measurement; compounds' are untested."}, "notes": ["The surface stress is rough: in our test on one face of a metal, it went from 0.8 to 1.9 N/m with the mesh and the thickness.", "The slab is bare and stoichiometric. A learned potential (PET-OMat) chose its cut and starting positions, from which r²SCAN relaxed it. A reconstruction may have been missed, and no other thickness was tried.", "The values leave out spin–orbit coupling."], "values": {"surface_energy_J_per_m2": 0.83, "work_function_eV": 3.11, "tensile_surface_stress_averaged_over_directions_N_per_m": 0.7, "outer_atoms_move_out_from_slab_middle_A": {"Mg": -0.09}}, "structure": {"cell": {"a": 4.367, "c": 11.923}, "sites": [["Ba", "2a", 0, 0, 0], ["Mg", "4d", 0, 0.5, 0.25], ["Pt", "4e", 0, 0, 0.385]], "relaxed_in": "r²SCAN", "starting_structure": "a calculated one from the Open Quantum Materials Database", "slab": {"atoms": 25, "thickness_A": 14.7, "surface_cell": {"a": 4.37, "b": 9.12, "gamma": 103.8}}}, "ground_state": {"method": "r²SCAN", "program": "dft", "energy_above_hull_meV_per_atom": 0, "magnetic_order": "none"}, "notes_on_the_results": {"notes": ["The cut breaks 15.5 Ba–Mg (3.70 Å), 10.3 Ba–Pt (3.38 Å), 5.2 Mg–Mg (3.09 Å), 5.2 Mg–Pt (2.71 Å) and 2.6 Pt–Pt (2.74 Å) bonds per nm², for the two new faces together."]}, "run_times": {"this_property": ["The learned potential PET-OMat, first guess at the structure, which DFT may not use (5 atoms): 9 s on 4 vCPUs (AMD EPYC).", "The learned potential PET-OMat, screening and relaxations of candidate slabs, 3 runs (at most 112 atoms): from 29 s (1 face) to 2.5 min (12 faces) on 16 vCPUs, summing to 3.5 min.", "r²SCAN relaxation in a fixed cell, 5 runs (cell with vacuum): from 11 s (15 atoms, 81 k-points, 4 steps) to 59 s (40 atoms, 30 k-points, 5 steps) on 16 vCPUs, summing to 2.8 min.", "r²SCAN single point, 7 runs: from 15 s (15 atoms, 169 k-points, cell with vacuum) to 64 s (25 atoms, 78 k-points, cell with vacuum) on 16 vCPUs, summing to 5.5 min.", "r²SCAN single point, 3 runs (5 atoms): from 35 s (1,794 k-points) to 82 s (2,704 k-points) on 4 vCPUs, summing to 2.9 min.", "Together these used 3.3 vCPU-hours.", "These runs were for 5 cuts of its faces together."]}}